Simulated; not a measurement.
{"formula": "IrS2", "space_group": "Pnma", "property": "the formation energy and the cohesive energy", "method": {"name": "the RPA on formation and cohesion, starting from the crystal as relaxed in r²SCAN", "program": "VASP 6.6.1", "as_run": ["VASP calculated the energy by the RPA, with exact exchange, on r²SCAN's orbitals, for the structure that r²SCAN relaxed, and moved no atom."], "by_quantity": ["formation energy, cohesive energy: RPA"], "in_general": "Exact exchange plus correlation in the random-phase approximation (RPA), on r²SCAN's orbitals, for the relaxed crystal, its elements and most free atoms, without vibrations. It takes metals and magnets. In our tests it missed 41 measured formation enthalpies by 0.05 eV per atom on average, and r²SCAN by 0.07. Twelve light insulators' cohesive energies were 0.1 to 0.4 eV per atom below the measurements in Goldzak et al. (2022). VASP gives the exchange and correlation energies. In a second check, our DFT code repeats them for the crystal and most elements, but no free atom. Our own scripts combine and extrapolate runs with several cutoffs, k-meshes, boxes and frozen cores.", "caveats": ["The error is judged from the changes with the k-mesh and from tests against a second program. The cohesive energy's error also has an allowance for the free atoms, which is largest, and partly a guess, for an open d shell. Both errors leave out the RPA's own error.", "The RPA's orbitals, r²SCAN's and not PBEsol's, were chosen here partly because they matched measured energies and volumes slightly better, in tests that may have included this crystal."]}, "notes": ["VASP calculated the energy by the RPA, with exact exchange, on r²SCAN's orbitals, for the structure that r²SCAN relaxed, and moved no atom.", "The error is judged from the changes with the k-mesh and from tests against a second program. The cohesive energy's error also has an allowance for the free atoms, which is largest, and partly a guess, for an open d shell. Both errors leave out the RPA's own error. Between two forms of one formula the elements cancel, which usually leaves an error of 0.01 to 0.025 eV per atom. The calculations went as far as 12 k-points for IrS₂."], "values": {"formation_energy_by_the_RPA_in_eV_per_atom": -0.45, "cohesive_energy_by_the_RPA_in_eV_per_atom": 4.69}, "structure": {"cell": {"a": 19.947, "b": 3.58, "c": 5.655}, "sites": [["Ir", "4c", 0.0773, 0.25, 0.0733], ["Ir", "4c", 0.3039, 0.25, 0.0588], ["S", "4c", 0.1236, 0.25, 0.4531], ["S", "4c", 0.2633, 0.25, 0.6793], ["S", "4c", 0.3591, 0.25, 0.4366], ["S", "4c", 0.4914, 0.25, 0.7232]], "relaxed_in": "r²SCAN", "starting_structure": "a measured one from the Crystallography Open Database"}, "notes_on_the_results": {"notes": ["Formation energy by the RPA: −0.45 ± 0.03 eV per atom, from fcc Ir (space group Fm-3m) and orthorhombic S₈ (space group Fddd), whose energies were found beforehand. That form of S is over our size limit for this set-up of the RPA, so its energy is taken as that of rhombohedral S₆ (space group R-3), less the 40 meV per atom by which r²SCAN+rVV10 puts that above it. Solid Ir and S are as r²SCAN+rVV10 relaxed them.", "r²SCAN itself gives a formation energy of −0.520 eV per atom.", "Cohesive energy by the RPA: 4.69 ± 0.10 eV per atom, from free atoms, without zero-point motion. For comparison, it gives 7.2 ± 0.3 for fcc Ir and 2.73 for orthorhombic S₈, in eV per atom.", "r²SCAN itself gives a cohesive energy of 4.86 eV per atom. On the same structure as the RPA, exact exchange alone gives 1.5 eV per atom. All of these leave out spin–orbit coupling, which lowers a free atom of Ir, whose shell is open. That alone would make a measured cohesive energy lower, by up to about 0.26 eV per atom."], "on_the_method": {"uncertainty_of_the_calculation": {"formation energy": "0.03 eV per atom", "cohesive energy": "0.1 eV per atom"}}}, "run_times": {"this_calculation": ["Choice of k-meshes: 1 s on 4 vCPUs (AMD EPYC).", "VASP, r²SCAN ground state, 3 runs (24 atoms): from 35 s (6 k-points) to 12 min (432 k-points) on 16 vCPUs (AMD EPYC), summing to 14 min.", "VASP, RPA@r²SCAN total energy with its ground state (24 atoms, 6 k-points, 400 eV cutoff, all bands, 267 eV response cutoff): 12 h on 32 vCPUs (AMD EPYC).", "VASP, RPA@r²SCAN total energy at reduced cutoffs with its ground state, 2 runs (24 atoms, 320 eV cutoff, bands to 220 eV, 150 eV response cutoff): 55 min (6 k-points) and 2.6 h (12 k-points) on 32 vCPUs (AMD EPYC).", "Together these used 499 vCPU-hours."]}}